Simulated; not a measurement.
{"formula": "N2TeSe2", "space_group": "C2/m", "property": "refractive index and optical absorption", "method": {"name": "r²SCAN+rVV10 by independent particles, moved to HSE06's gap, without excitons, local fields, phonons or spin–orbit coupling", "program": "dft", "known_error": "In our tests on 54 crystals with direct gaps over 1.2 eV, it missed the refractive index measured below the gap by 3% on average, while Abbe numbers were about a quarter too high, and absorption near the edge was often only half the measured."}, "notes": ["Local fields would lower the index and the absorption most for light polarised perpendicular to its layers. In our tests on four layered semiconductors, that index less the one within the layers was 0.2 to 0.6 too high, so a large birefringence may be half the real one, and a small one many times too small or of the wrong sign.", "Coordinates of k are in the reciprocal axes of the conventional cell.", "The remaining notes are on the crystal's structure and ground state.", "Without spin–orbit coupling, a narrow gap in r²SCAN+rVV10 of a compound of Sb, Te, Hg or Tl can be too wide as well as too narrow.", "With spin–orbit coupling a gap in r²SCAN+rVV10 is usually too narrow, so it needn't be nearer the real one than the gap without."], "caution": "Some of these results are doubtful; see the notes after them.", "structure": {"cell": {"a": 6.804, "b": 3.933, "c": 10.705, "beta": 115.6}, "sites": [["N", "4i", 0.4481, 0.5, 0.5273], ["Te", "2a", 0, 0, 0], ["Se", "4i", 0.4502, 0, 0.1717]], "relaxed_in": "r²SCAN+rVV10", "starting_structure": "a calculated one from the Alexandria database"}, "values": {"refractive_index_at_long_wavelengths": 3.49, "electronic_permittivity": 12.2, "refractive_index_at_589_nm": 4.62, "refractive_index_at_589_nm_by_polarisation": {"perpendicular to the ab plane": 3.45, "along b": 5.16, "along a": 5.16}, "birefringence_at_long_wavelengths": 0.799, "birefringence_at_589_nm": 1.713, "abbe_number": null, "onset_of_direct_absorption_at_1_per_μm_eV": 1.5, "onset_above_band_gap_eV": 0.57, "onset_of_direct_absorption_at_10_per_μm_eV": 1.56, "direct_absorption_at_589_nm_per_μm": 34, "efficiency_of_an_ideal_solar_cell_0.5_μm_thick_by_direct_absorption_percent": 16.8}, "ground_state": {"method": "r²SCAN+rVV10", "program": "dft", "energy_above_hull_meV_per_atom": 33, "magnetic_order": "none"}, "notes_on_the_results": {"notes": ["Every transition is moved up by 0.30 eV, which makes the least direct gap 1.50 eV, as in HSE06. The band gap in HSE06 is 0.93 eV, and without phonons nothing is absorbed between the two.", "The transition across r²SCAN+rVV10's least direct gap, at a point near k = (0.28, 0, −0.33), is allowed: its Kane energy 2|p|²/m is 1.62 eV, as a mean over polarisations.", "The polarisations' onsets lie close together: their spread, from where one reaches 1 per μm to where all do, is 0.05 eV.", "Up to 9 eV, the mean ε₂, smoothed, has peaks of 17 at 2.5 eV, 20 at 3.5 eV and 2.1 at 6.4 eV.", "Light of 589 nm lies above the direct gap, so the index there is the real part of a complex one, which we haven't tested and which can change fast with the wavelength. The mean index doesn't rise from 656 nm to 486, where it is 4.64 and 3.64, so it has no Abbe number.", "Sunlight (AM1.5G) offers 51.7 mA/cm² above the band gap of 0.93 eV, of which a film 500 nm thick on a mirror, with no reflection at its front, absorbs 28.9 by direct transitions. With only the radiative loss of a perfect absorber with that gap, a film's efficiency would be 16.8%. With so indirect a gap a real film also absorbs with a phonon's help, as silicon does, and could be far more efficient.", "Spin–orbit coupling, which is left out, narrows the least direct gap by 0.15 eV, and may move the onsets by as much.", "The onsets share the error of HSE06's gap. In our tests on 27 semiconductors to which it gave under 1 eV, HSE06 missed the measured gap by 0.2 eV on average.", "The remaining notes are on the crystal's structure and ground state.", "The crystal's relaxation moved far from the starting structure."]}, "run_times": {"this_property": ["HSE06 single point with band energies (5 atoms, 120 k-points, bands at 4 k-points): 18 s on 16 vCPUs (AMD EPYC).", "r²SCAN+rVV10 single point with independent-particle optics, 2 runs (5 atoms, 243 k-points): 13 s (1 k-point for the optics, 9 empty bands) and 3.9 min (25 empty bands) on 4 vCPUs (AMD EPYC).", "Together these used 21 vCPU-minutes."]}}